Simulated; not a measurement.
{"material": "amorphous B₇₅N₂₅ at 3.126 g/cm³", "family": "covalent amorphous films", "design": {"base": "B", "second": "N", "second_percent": 25, "third": null, "third_percent": 0, "fourth": null, "fourth_percent": 0, "packing": 105}, "nominal_atomic_percent": {"B": 75.0, "N": 25.0}, "method": "One cell of this glass, which learned potentials quenched from the melt and DFT then relaxed. One cell's values scatter about the glass's. Springs hindered gas molecules from forming while it was hot, and where there is Si they also hinder any O from bonding to C or H. The density is an input. So fast a quench leaves far more dangling bonds than a real film has, and the composition may really crystallise or unmix. VASP then calculated the cells in r²SCAN+rVV10 at one k-point, without spin. A cell counts as relaxed if no force is over 0.15 eV/Å. A learned potential proposes how the ions follow a strain or a field, and directions in which it slides are pinned. That can leave one cell's modulus a fifth too high. The moduli are Voigt's averages, an upper bound. Neighbours are counted within 0.4 Å of the sum of their covalent radii but not across four-membered rings, and their means are over the atoms other than hydrogen. The mean bond length averages each kind of bond's median, and leaves out bonds to hydrogen. The formation energy is from the elements' crystals and molecules, whose runs had their own cutoff and k-meshes, with no correction. The electrons' responses are plain r²SCAN's. The spectrum is of independent electrons on a finer mesh, with the empty bands raised by HSE06's shift. The index is at 633 nm, from ε∞ in a finite field, with that spectrum's dispersion. A defect's absorption can pull a cell's index below √ε∞.", "check_against_measurements": {"summary": "Against measurements on deposited films, at their measured densities, this method's mean error, and its root-mean-square error in a change, were: Young's modulus 15% high and 31% (9 cases, and 4 with no value); index 31% high and 76% (10 cases, and 7 with no value); dielectric constant κ 4% low and 23% (13 cases, and 1 with no value). Over amorphous materials of all sorts, they were 1% high and 2% for 50 bond lengths, and 1% high and 13% for 53 coordination numbers. The index did no better than predicting no change. No formation energy or thermal conductivity was compared.", "properties": {"Young's modulus": {"bar": "missed, with an error in a change of 31%, against a bar of 22% and 143% for predicting no change", "least_change_taken_as_resolved": "37%"}, "dielectric constant κ": {"bar": "missed, with an error in a change of 23%, against a bar of 15% and 40% for predicting no change", "least_change_taken_as_resolved": "27%"}, "mean bond length": {"bar": "missed, with an error in a change of 2.7% among films, against a bar of 2% and 22% for predicting no change", "least_change_taken_as_resolved": "4%"}, "mean coordination number": {"bar": "missed, with an error in a change of 13% (15% among films), against a bar of 10% and 69% for predicting no change", "least_change_taken_as_resolved": "17%"}}, "failed": {"refractive index": "an error in a change of 76%, against a bar of 3.5% and 18% for predicting no change"}}, "atoms_in_the_cell": {"B": 75, "N": 25}, "density_g_per_cm3": 3.126, "youngs_modulus_gpa": 602.638, "mean_coordination": 4.98, "mean_bond_length_angstrom": 1.673, "formation_energy_ev_per_atom": -0.263, "pressure_gpa": 22.419, "bulk_modulus_gpa": 350.11, "shear_modulus_gpa": 248.383, "failures": [], "structure_from_the_learned_potential": {"cubic_cell_side_angstrom": 8.512, "positions_angstrom": {"B": [[7.904, 3.334, 2.179], [0.458, 0.573, 1.628], [3.864, 6.776, 1.995], [4.373, 5.21, 5.044], [4.498, 4.422, 2.257], [0.443, 4.03, 1.019], [5.406, 8.054, 4.566], [7.851, 4.47, 6.982], [6.492, 3.564, 3.248], [7.809, 4.865, 4.907], [1.42, 6.238, 5.872], [1.596, 3.346, 8.361], [2.649, 3.088, 6.119], [4.892, 1.704, 6.893], [1.563, 6.393, 8.143], [5.914, 0.326, 0.019], [1.935, 4.454, 3.578], [6.906, 0.481, 6.188], [4.359, 6.427, 0.316], [1.629, 7.72, 3.691], [6.816, 7.692, 2.052], [4.527, 3.477, 0.671], [5.207, 7.486, 2.903], [2.241, 6.244, 4.248], [1.624, 1.819, 1.68], [7.959, 7.73, 8.216], [0.582, 6.493, 1.695], [4.101, 3.451, 5.177], [0.466, 1.772, 5.943], [6.587, 2.89, 5.873], [3.658, 4.639, 6.423], [4.343, 0.359, 0.511], [2.618, 3.042, 4.429], [3.113, 5.455, 2.84], [6.883, 6.693, 6.115], [3.484, 5.352, 1.183], [4.004, 8.444, 2.093], [5.949, 6.463, 0.038], [2.514, 7.805, 1.416], [4.363, 2.746, 2.329], [6.914, 1.818, 1.953], [3.58, 7.616, 7.958], [3.34, 1.435, 1.515], [5.567, 2.5, 8.403], [3.651, 3.985, 3.625], [5.573, 5.889, 4.068], [1.927, 1.541, 4.028], [6.973, 5.103, 1.996], [2.011, 4.934, 6.893], [4.001, 1.964, 8.416], [0.55, 4.847, 5.99], [1.085, 3.429, 2.405], [7.934, 0.484, 3.912], [0.968, 3.34, 6.664], [0.818, 5.326, 4.472], [0.002, 3.323, 8.112], [5.838, 4.142, 8.279], [2.296, 4.845, 0.079], [8.104, 6.471, 3.886], [7.802, 1.799, 8.117], [4.122, 0.283, 3.76], [8.027, 5.123, 8.498], [2.635, 2.438, 2.802], [2.332, 1.89, 0.029], [5.285, 5.081, 6.683], [3.143, 1.732, 6.953], [1.673, 5.108, 1.756], [5.026, 7.718, 6.241], [0.54, 7.729, 5.872], [2.732, 0.299, 5.91], [8.391, 2.909, 3.761], [3.116, 6.227, 5.77], [5.399, 1.413, 4.266], [4.096, 4.798, 8.142], [1.484, 0.471, 7.887]], "N": [[7.748, 7.716, 6.627], [5.782, 4.883, 2.89], [6.561, 1.629, 0.469], [0.243, 7.794, 4.341], [3.555, 7.555, 6.423], [5.639, 0.395, 6.98], [6.418, 4.086, 6.8], [1.287, 7.82, 2.163], [5.677, 2.26, 2.945], [7.551, 1.755, 6.531], [2.678, 0.291, 4.351], [7.257, 3.519, 4.563], [6.637, 5.165, 0.518], [7.635, 0.528, 2.415], [6.617, 0.496, 4.677], [6.923, 6.09, 4.78], [6.664, 7.668, 0.502], [5.173, 2.394, 5.492], [0.437, 1.691, 4.365], [7.752, 6.384, 2.419], [1.274, 0.446, 6.374], [5.777, 6.439, 6.959], [0.151, 0.536, 0.07], [2.205, 7.7, 8.431], [0.217, 6.474, 0.121]]}}, "structure_relaxed_by_dft": {"cubic_cell_side_angstrom": 8.512, "positions_angstrom": {"B": [[7.923, 3.327, 2.142], [0.433, 0.556, 1.609], [3.843, 6.799, 1.983], [4.245, 5.296, 4.915], [4.503, 4.4, 2.215], [0.525, 4.052, 0.988], [5.418, 8.04, 4.565], [7.818, 4.483, 6.948], [6.479, 3.584, 3.2], [7.777, 4.864, 4.885], [1.421, 6.208, 5.928], [1.601, 3.36, 8.3], [2.617, 3.055, 6.052], [4.922, 1.712, 6.904], [1.536, 6.407, 8.096], [5.854, 0.314, 0.054], [1.938, 4.523, 3.533], [6.895, 0.487, 6.189], [4.321, 6.424, 0.31], [1.645, 7.695, 3.681], [6.793, 7.677, 2.056], [4.504, 3.493, 0.606], [5.215, 7.424, 2.951], [2.259, 6.215, 4.283], [1.605, 1.78, 1.765], [7.928, 7.73, 8.205], [0.576, 6.486, 1.688], [4.078, 3.452, 5.198], [0.468, 1.747, 5.933], [6.581, 2.889, 5.852], [3.667, 4.638, 6.377], [4.261, 0.388, 0.495], [2.594, 3.029, 4.339], [3.129, 5.503, 2.827], [6.863, 6.697, 6.093], [3.491, 5.327, 1.177], [4.104, 8.456, 2.075], [5.902, 6.466, 0.038], [2.541, 7.79, 1.375], [4.399, 2.723, 2.311], [6.902, 1.779, 1.973], [3.568, 7.644, 7.943], [3.332, 1.46, 1.472], [5.55, 2.477, 8.374], [3.656, 3.979, 3.606], [5.539, 5.941, 4.005], [1.897, 1.481, 3.92], [6.95, 5.117, 1.992], [2.024, 4.799, 6.92], [3.956, 1.977, 8.371], [0.521, 4.817, 5.99], [1.082, 3.433, 2.429], [7.925, 0.459, 3.906], [0.98, 3.313, 6.659], [0.819, 5.323, 4.494], [8.505, 3.348, 8.135], [5.831, 4.146, 8.268], [2.25, 4.879, 0.106], [8.1, 6.462, 3.885], [7.786, 1.811, 8.115], [4.122, 0.285, 3.727], [8.031, 5.118, 8.5], [2.664, 2.418, 2.749], [2.292, 1.906, 0.037], [5.274, 5.08, 6.724], [3.158, 1.695, 6.859], [1.654, 5.092, 1.818], [5.018, 7.712, 6.227], [0.526, 7.709, 5.871], [2.732, 0.325, 5.896], [8.376, 2.862, 3.749], [3.091, 6.247, 5.805], [5.396, 1.431, 4.261], [4.111, 4.822, 8.107], [1.462, 0.481, 7.88]], "N": [[7.727, 7.717, 6.614], [5.778, 4.878, 2.872], [6.548, 1.628, 0.484], [0.237, 7.779, 4.333], [3.55, 7.565, 6.42], [5.64, 0.387, 6.983], [6.404, 4.095, 6.768], [1.303, 7.822, 2.136], [5.69, 2.267, 2.944], [7.547, 1.763, 6.516], [2.661, 0.273, 4.307], [7.259, 3.511, 4.514], [6.632, 5.161, 0.51], [7.622, 0.497, 2.414], [6.61, 0.498, 4.674], [6.901, 6.071, 4.766], [6.647, 7.663, 0.496], [5.178, 2.408, 5.479], [0.436, 1.671, 4.35], [7.741, 6.39, 2.414], [1.256, 0.431, 6.358], [5.775, 6.427, 6.941], [0.126, 0.526, 0.059], [2.176, 7.701, 8.386], [0.198, 6.469, 0.113]]}}, "run_times": ["melt and quenches on learned NEPs in LAMMPS, and an anneal on PET-MAD-S 1.6, 6 runs (100 atoms): 7,734 to 8,811 s each on 4 vCPUs (AMD EPYC).", "r²SCAN+rVV10 relaxation in VASP, 6 runs (100 atoms): 366 to 1,124 s each on 16 vCPUs (AMD EPYC, Intel Xeon).", "r²SCAN response to a field in VASP, 3 runs (100 atoms): 673 to 2,866 s each on 16 vCPUs (AMD EPYC).", "a step, with no result: 1,970 s on 16 vCPUs (Intel Xeon).", "r²SCAN+rVV10 force constants in VASP, 3 runs (100 atoms): 279 to 339 s each on 16 vCPUs (Intel Xeon).", "r²SCAN+rVV10 elastic constants in VASP, 5 runs (100 atoms): 604 to 1,327 s each on 16 vCPUs (AMD EPYC).", "HSE06 levels in VASP, 3 runs (100 atoms): 51 to 99 s each on 16 vCPUs (AMD EPYC).", "r²SCAN optical spectrum in VASP, 3 runs (100 atoms): 130 to 343 s each on 16 vCPUs (AMD EPYC, Intel Xeon)."]}